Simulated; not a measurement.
{"formula": "CaBeZr2N4", "space_group": "Cmcm", "property": "electric field gradients and quadrupole couplings", "method": {"name": "r²SCAN", "program": "dft", "known_error": "In our tests on 74 crystals, 83 quadrupole couplings of various elements lay typically 10% from the measured ones, and within 25% four times in five, though small ones can be far off."}, "notes": ["The gradients are for atoms at rest. Vzz is the tensor's principal value of largest size. A coupling is the size of eQVzz/h, for the isotope's tabulated quadrupole moment Q (Stone, IAEA, INDC(NDS)-0833, 2021). A site's number counts its element's sites in the structure's order."], "caution": "Some of these results are doubtful; see the notes after them.", "values": {"sites": {"Ca": {"Vzz_1e21_V_per_m2": 1.4, "asymmetry": 0.92, "isotope": "43Ca", "quadrupole_coupling_size_MHz": 1.39, "highest_NQR_line_MHz": 0.27}, "Be": {"Vzz_1e21_V_per_m2": -0.3, "asymmetry": 0.32, "isotope": "9Be", "quadrupole_coupling_size_MHz": 0.378, "highest_NQR_line_MHz": 0.192}, "Zr": {"Vzz_1e21_V_per_m2": -2.14, "asymmetry": 0.75, "isotope": "91Zr", "quadrupole_coupling_size_MHz": 9.09, "highest_NQR_line_MHz": 2.51}, "N1": {"Vzz_1e21_V_per_m2": -1.99, "asymmetry": 0.95, "Vzz_axis": "at 46° to its shortest bond (to Zr)", "isotope": "14N", "quadrupole_coupling_size_MHz": 0.985, "highest_NQR_line_MHz": 0.973}, "N2": {"Vzz_1e21_V_per_m2": -3.25, "asymmetry": 0.66, "Vzz_axis": "along c", "isotope": "14N", "quadrupole_coupling_size_MHz": 1.6, "highest_NQR_line_MHz": 1.47}, "N3": {"Vzz_1e21_V_per_m2": 1.12, "asymmetry": 0.07, "Vzz_axis": "at 85° to its shortest bond (to Be)", "isotope": "14N", "quadrupole_coupling_size_MHz": 0.553, "highest_NQR_line_MHz": 0.425}}}, "structure": {"cell": {"a": 3.232, "b": 10.816, "c": 10.8}, "sites": [["Ca", "4c", 0, 0.099, 0.25], ["Be", "4c", 0, 0.826, 0.25], ["Zr", "8f", 0, 0.366, 0.0554], ["N", "4a", 0, 0, 0], ["N", "4c", 0, 0.4184, 0.25], ["N", "8f", 0, 0.2589, 0.6173]], "relaxed_in": "r²SCAN", "starting_structure": "a calculated one from the Alexandria database"}, "ground_state": {"method": "r²SCAN", "program": "dft", "energy_above_hull_meV_per_atom": 0, "magnetic_order": "none"}, "notes_on_the_results": {"notes": ["By Löwdin's projections, N1's p orbital along the axis of Vzz holds 1.46 electrons, and the two across it 1.41 each on average; N2's p orbital along the axis of Vzz holds 1.49 electrons, and the two across it 1.40 each on average; N3's p orbital along the axis of Vzz holds 1.41 electrons, and the two across it 1.44 each on average. These counts move charge from anions to cations, so they compare only between sites with like neighbours, and to about 0.03 electron. In our tests an imbalance of under 0.2 electron followed the gradient poorly.", "Where the asymmetry is near 1, Vzz's sign and axis say little.", "The remaining notes are on the crystal's structure and ground state.", "At its size, the gap in r²SCAN is typically 20 to 40% too narrow, by our tests, and can be under half the real one."]}, "run_times": {"this_property": ["r²SCAN single point with electric field gradients (16 atoms, 192 k-points): 16 s on 4 vCPUs (Intel Xeon).", "r²SCAN single point (16 atoms, 192 k-points): 25 s on 4 vCPUs (Intel Xeon).", "Together these used 2.7 vCPU-minutes."]}}